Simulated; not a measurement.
{"material": "amorphous Ga₂O₃ on monolayer MoSe₂", "family": "amorphous insulators on monolayer channels", "design": {"channel": "MoSe2", "host": "Ga", "guest": null, "share": 0.3, "nitrogen": 0}, "what": "one periodic stack of amorphous Ga₂O₃ and monolayer MoSe₂, with two interfaces", "formula": "Ga58Mo12H8O91Se24", "method": "A stack is periodic, with one perfect trigonal prismatic sheet of 12 formula units between the two faces of a film of the insulator. The film was melted and quenched alone by the learned potential PET-MAD, with every mass set to 25 u, and four hydrogens on each face, which extra anions balance (two H₂O in an oxide). Restraints kept it within 21 Å, the anions apart, and each hydrogen on an anion near its face. That potential, with D3's dispersion, laid the sheet on the film and set the stack's height. Then r²SCAN+rVV10 relaxed its atoms for up to about eight steps at Γ, and r²SCAN at one other k-point lined up the sheet and the film's middle by the potentials at their atoms. The insulator's edges are medians over 6 cells of the glass alone, which PET-MAD quenched and r²SCAN relaxed. They are from PBE0 with 1/ε∞ of exact exchange, in one snapshot of PET-MAD's zero-point and 300 K vibrations. The sheet is cut from the 2H crystal, as r²SCAN+rVV10 relaxes that. Its edges are the free sheet's in HSE06, each moved as spin–orbit coupling moves r²SCAN's. The code is our DFT code, but for the crystal, the spin–orbit shifts and the glass's ε∞, which are VASP's.", "check_against_measurements": {"summary": "This method failed its check, against 20 barriers for holes by photoemission on MoS₂ and WS₂ of one or more layers. A change of insulator was 1.31 eV off (root mean square), where 0.5 was allowed and predicting no change gives 1.28. The values were 1.0 eV off, and the worst, one each of TiO₂ and ZnO, 2.5 eV. Three changes of channel on silica were 0.95 eV off, against 0.57. Six conduction edges by internal photoemission were from 0.4 eV too low to 1.4 eV too high. These figures are from before hydrogen was tethered to the anions in the melt. The channel's gap, which the barrier for electrons subtracts, is unchecked, as are the density, the permittivity and the bonds.", "properties": {}}, "caveats": ["The barriers rest on the dipoles of the film's faces, which the potential and the assumed amount of hydrogen set, and the standard errors leave that out. The potential feels no long-range field, and nothing keeps a film unpolarised. So a stack's barriers are for the film's middle, between faces whose own can differ by 2 eV. An insulator that is grown on a sheet may meet it quite differently, and its screening of the sheet's gap isn't included.", "A stack has a gap if r²SCAN gives it over 0.3 eV at its one k-point. The others are averaged in, and the mean is unsound if they are the majority.", "By our own rule, a cell is partly crystallised if its cations' strongest Bragg peak is over half a perfect crystal's. Glassy ones have 0.15 to 0.4 of it, and some lie between.", "The hybrid's gaps of these glasses can miss those of real films by about 2 eV either way. Silica's is 9.9 eV against a measured 8.9 (Afanas'ev and Stesmans, 2000).", "The quick quench leaves defects in some films, such as molecules of water, or silicon with under four anions."], "this_stack": {"electron_barrier_ev": -0.159, "hole_barrier_ev": 3.046, "r2scan_gap_at_one_k_point_ev": 1.564}, "mean_of_all_stacks": {"electron_barrier_ev": -0.38, "hole_barrier_ev": 3.267, "percent_with_a_gap": 100.0}, "partly_crystallised": false, "strongest_bragg_peak_of_the_cations": 0.218, "closest_pair_across_without_hydrogen": {"atoms": "Se–O", "angstrom": 2.98}, "hydrogens_on_no_anion": 0, "oxygens_with_two_or_more_hydrogens": 0, "quench_ps": 15.3, "structure_from_learned_potential": {"lattice_angstrom": [[11.46, 0.0, 0.0], [-5.73, 9.924, 0.0], [0.0, 0.0, 24.62]], "sites_fractional": [["Mo", 0.1826, 0.668, 0.0715], ["Se", 0.851, 0.337, 0.0046], ["Se", 0.8489, 0.3333, 0.1388], ["Mo", 0.35, 0.0014, 0.0694], ["Se", 0.0152, 0.6669, 0.0044], ["Se", 0.0177, 0.6696, 0.1395], ["Mo", 0.1831, 0.1692, 0.071], ["Se", 0.849, 0.8338, 0.006], ["Se", 0.8511, 0.8373, 0.1396], ["Mo", 0.3482, 0.5009, 0.0729], ["Se", 0.0155, 0.169, 0.0042], ["Se", 0.0168, 0.168, 0.1392], ["Mo", 0.5152, 0.8355, 0.0718], ["Se", 0.1828, 0.5009, 0.0048], ["Se", 0.1821, 0.5022, 0.1396], ["Mo", 0.516, 0.3361, 0.0717], ["Se", 0.1825, 0.0015, 0.0035], ["Se", 0.1851, 0.0025, 0.1363], ["Mo", 0.6823, 0.6682, 0.0734], ["Se", 0.3501, 0.3369, 0.0042], ["Se", 0.3484, 0.3338, 0.1395], ["Mo", 0.8497, 0.0028, 0.0718], ["Se", 0.5145, 0.6663, 0.0063], ["Se", 0.5146, 0.6697, 0.1399], ["Mo", 0.683, 0.169, 0.0707], ["Se", 0.349, 0.8331, 0.0032], ["Se", 0.3483, 0.8363, 0.1378], ["Mo", 0.8502, 0.5018, 0.0728], ["Se", 0.5178, 0.1714, 0.0031], ["Se", 0.5139, 0.1673, 0.1368], ["Mo", 0.0169, 0.8347, 0.0715], ["Se", 0.6849, 0.5035, 0.0061], ["Se", 0.6822, 0.5011, 0.1403], ["Mo", 0.0165, 0.335, 0.0721], ["Se", 0.6827, 0.0018, 0.004], ["Se", 0.6822, 0.0027, 0.1386], ["Ga", 0.4071, 0.8651, 0.3847], ["O", 0.7743, 0.4615, 0.3547], ["O", 0.6115, 0.4334, 0.5929], ["O", 0.5006, 0.286, 0.7893], ["Ga", 0.0041, 0.2185, 0.3164], ["O", 0.7847, 0.9307, 0.8191], ["O", 0.9002, 0.6999, 0.425], ["O", 0.5338, 0.5128, 0.6994], ["O", 0.6804, 0.7852, 0.8995], ["O", 0.8868, 0.0472, 0.5187], ["Ga", 0.1638, 0.5796, 0.7877], ["Ga", 0.5472, 0.6795, 0.727], ["Ga", 0.821, 0.3837, 0.8059], ["O", 0.3823, 0.7735, 0.4493], ["O", 0.4649, 0.9479, 0.5324], ["Ga", 0.9602, 0.267, 0.7539], ["O", 0.6304, 0.3229, 0.6809], ["O", 0.1616, 0.2519, 0.4931], ["O", 0.7834, 0.2367, 0.7573], ["Ga", 0.4529, 0.6821, 0.4893], ["O", 0.5605, 0.4332, 0.2896], ["O", 0.6532, 0.9438, 0.5839], ["O", 0.8732, 0.8944, 0.6187], ["Ga", 0.3334, 0.6662, 0.6236], ["O", 0.6502, 0.7536, 0.2928], ["Ga", 0.0383, 0.0058, 0.3992], ["O", 0.841, 0.8977, 0.3905], ["Ga", 0.5942, 0.8107, 0.8306], ["O", 0.0401, 0.5981, 0.361], ["O", 0.3681, 0.1883, 0.3203], ["Ga", 0.4699, 0.7072, 0.2817], ["O", 0.3456, 0.0315, 0.869], ["O", 0.8644, 0.6951, 0.2966], ["O", 0.4037, 0.5111, 0.4758], ["O", 0.5436, 0.3518, 0.4214], ["O", 0.8686, 0.614, 0.6702], ["O", 0.6238, 0.6533, 0.5873], ["O", 0.348, 0.6858, 0.5484], ["Ga", 0.0551, 0.6527, 0.6704], ["Ga", 0.2912, 0.7944, 0.511], ["Ga", 0.517, 0.0971, 0.4897], ["O", 0.0767, 0.4084, 0.3051], ["O", 0.2133, 0.0931, 0.7969], ["Ga", 0.7509, 0.7414, 0.4361], ["Ga", 0.8177, 0.3661, 0.5265], ["O", 0.1513, 0.4563, 0.413], ["Ga", 0.583, 0.4005, 0.7343], ["O", 0.0041, 0.4113, 0.803], ["O", 0.6407, 0.2342, 0.5403], ["O", 0.6092, 0.484, 0.8875], ["Ga", 0.7024, 0.1376, 0.3871], ["Ga", 0.685, 0.6137, 0.312], ["O", 0.048, 0.1695, 0.3836], ["Ga", 0.9553, 0.9448, 0.5503], ["Ga", 0.6423, 0.3268, 0.3063], ["O", 0.5972, 0.0405, 0.6753], ["O", 0.889, 0.7669, 0.5303], ["O", 0.5013, 0.8538, 0.2418], ["O", 0.3573, 0.8346, 0.6514], ["O", 0.177, 0.2461, 0.2774], ["O", 0.2978, 0.577, 0.7462], ["Ga", 0.2441, 0.5174, 0.3414], ["O", 0.6125, 0.9658, 0.3494], ["O", 0.8169, 0.4045, 0.2627], ["O", 0.967, 0.3518, 0.5435], ["O", 0.2495, 0.2843, 0.7054], ["Ga", 0.0171, 0.3811, 0.6225], ["O", 0.5893, 0.1949, 0.3603], ["Ga", 0.7314, 0.5976, 0.5482], ["Ga", 0.4904, 0.4785, 0.4234], ["O", 0.1575, 0.0535, 0.6665], ["O", 0.8611, 0.7217, 0.8377], ["Ga", 0.6894, 0.5786, 0.8265], ["Ga", 0.9989, 0.748, 0.7866], ["Ga", 0.3233, 0.8602, 0.8395], ["O", 0.509, 0.8949, 0.865], ["O", 0.9755, 0.1122, 0.7463], ["O", 0.0614, 0.9591, 0.4701], ["Ga", 0.2433, 0.4375, 0.7012], ["O", 0.0667, 0.6532, 0.747], ["Ga", 0.7582, 0.9195, 0.3272], ["O", 0.5844, 0.6484, 0.8001], ["Ga", 0.9263, 0.805, 0.6667], ["O", 0.3199, 0.4972, 0.6329], ["Ga", 0.7068, 0.2163, 0.6895], ["Ga", 0.0471, 0.531, 0.4318], ["Ga", 0.1629, 0.9891, 0.8624], ["Ga", 0.2256, 0.1212, 0.4944], ["O", 0.1519, 0.9963, 0.25], ["O", 0.3352, 0.4106, 0.3722], ["O", 0.8372, 0.3334, 0.6399], ["Ga", 0.0179, 0.2251, 0.5333], ["O", 0.4027, 0.1706, 0.5098], ["O", 0.0572, 0.3711, 0.6974], ["Ga", 0.1432, 0.113, 0.734], ["O", 0.3667, 0.7038, 0.3435], ["Ga", 0.2191, 0.9655, 0.607], ["Ga", 0.6788, 0.8183, 0.6246], ["O", 0.8486, 0.5219, 0.5624], ["O", 0.6297, 0.6182, 0.3837], ["O", 0.3856, 0.9592, 0.7703], ["Ga", 0.925, 0.4277, 0.3268], ["O", 0.3627, 0.5211, 0.2794], ["Ga", 0.484, 0.4903, 0.6227], ["Ga", 0.7378, 0.4761, 0.426], ["Ga", 0.1917, 0.3092, 0.4219], ["O", 0.5091, 0.7351, 0.6599], ["Ga", 0.3622, 0.3545, 0.3007], ["O", 0.1315, 0.8258, 0.8365], ["Ga", 0.6973, 0.9708, 0.5095], ["Ga", 0.1993, 0.2098, 0.6283], ["Ga", 0.766, 0.4541, 0.6317], ["O", 0.1413, 0.0628, 0.5662], ["Ga", 0.8464, 0.9288, 0.7515], ["O", 0.6431, 0.7997, 0.4794], ["Ga", 0.4846, 0.2465, 0.5761], ["O", 0.1005, 0.9065, 0.3588], ["O", 0.1914, 0.8678, 0.5393], ["Ga", 0.8591, 0.8677, 0.8721], ["O", 0.1158, 0.6802, 0.4744], ["O", 0.8614, 0.2529, 0.3547], ["Ga", 0.9707, 0.7174, 0.3547], ["O", 0.4081, 0.0786, 0.6141], ["O", 0.5949, 0.1643, 0.2571], ["O", 0.2596, 0.682, 0.8435], ["O", 0.0656, 0.2467, 0.6063], ["O", 0.1282, 0.5729, 0.6295], ["Ga", 0.5208, 0.9893, 0.2841], ["O", 0.7717, 0.3496, 0.8753], ["O", 0.6797, 0.0901, 0.4608], ["Ga", 0.2449, 0.0048, 0.3108], ["O", 0.9738, 0.8662, 0.7407], ["O", 0.6804, 0.566, 0.4764], ["O", 0.7507, 0.494, 0.7769], ["O", 0.7366, 0.8034, 0.7021], ["O", 0.2597, 0.1639, 0.4198], ["Ga", 0.4603, 0.8993, 0.7172], ["O", 0.3587, 0.9339, 0.3206], ["Ga", 0.0335, 0.7819, 0.4885], ["O", 0.0231, 0.9888, 0.8954], ["O", 0.8787, 0.0576, 0.2871], ["Ga", 0.5022, 0.9757, 0.6067], ["O", 0.8598, 0.4253, 0.4545], ["O", 0.089, 0.8154, 0.644], ["O", 0.4135, 0.019, 0.4256], ["O", 0.5363, 0.8263, 0.7608], ["Ga", 0.4246, 0.1789, 0.3937], ["Ga", 0.3881, 0.1129, 0.7984], ["O", 0.368, 0.3087, 0.6001], ["H", 0.1593, 0.1575, 0.2647], ["H", 0.0595, 0.9242, 0.2534], ["H", 0.8385, 0.4957, 0.2534], ["H", 0.6633, 0.1883, 0.2296], ["H", 0.5274, 0.9115, 0.9033], ["H", 0.5206, 0.4124, 0.8776], ["H", 0.6421, 0.6957, 0.9151], ["H", 0.7055, 0.3762, 0.8837]]}, "structure_after_r2scan": {"lattice_angstrom": [[11.46, 0.0, 0.0], [-5.73, 9.924, 0.0], [0.0, 0.0, 24.62]], "sites_fractional": [["Mo", 0.1661, 0.5836, 0.072], ["Se", 0.8337, 0.2513, 0.006], ["Se", 0.8327, 0.2515, 0.1418], ["Mo", 0.3323, 0.9154, 0.0712], ["Se", 0.9983, 0.5819, 0.0045], ["Se", 0.0007, 0.5856, 0.14], ["Mo", 0.1663, 0.0844, 0.0725], ["Se", 0.8336, 0.7517, 0.0048], ["Se", 0.8343, 0.7513, 0.1398], ["Mo", 0.333, 0.4179, 0.0729], ["Se", 0.9998, 0.0875, 0.0061], ["Se", 0.0003, 0.0838, 0.141], ["Mo", 0.4999, 0.7519, 0.0725], ["Se", 0.1652, 0.4159, 0.0054], ["Se", 0.1677, 0.4194, 0.1409], ["Mo", 0.499, 0.2509, 0.0727], ["Se", 0.1666, 0.9182, 0.0041], ["Se", 0.1663, 0.9153, 0.1385], ["Mo", 0.6666, 0.5845, 0.0724], ["Se", 0.333, 0.2514, 0.005], ["Se", 0.3324, 0.2509, 0.1405], ["Mo", 0.8339, 0.9188, 0.0726], ["Se", 0.4998, 0.5848, 0.0053], ["Se", 0.5004, 0.5856, 0.1402], ["Mo", 0.6669, 0.0852, 0.0736], ["Se", 0.3329, 0.7493, 0.0039], ["Se", 0.3317, 0.7496, 0.1394], ["Mo", 0.833, 0.4174, 0.0734], ["Se", 0.5012, 0.085, 0.0049], ["Se", 0.4955, 0.0809, 0.1389], ["Mo", 0.9998, 0.7502, 0.0715], ["Se", 0.6669, 0.4167, 0.0058], ["Se", 0.6655, 0.418, 0.1404], ["Mo", 0.9997, 0.2516, 0.0742], ["Se", 0.6669, 0.9212, 0.0061], ["Se", 0.6676, 0.9176, 0.1404], ["Ga", 0.4109, 0.8882, 0.3842], ["O", 0.7793, 0.4848, 0.3539], ["O", 0.614, 0.452, 0.5921], ["O", 0.5007, 0.2973, 0.7874], ["Ga", 0.0082, 0.242, 0.3167], ["O", 0.7896, 0.9411, 0.8216], ["O", 0.9043, 0.7234, 0.4246], ["O", 0.5362, 0.5289, 0.6987], ["O", 0.6829, 0.7893, 0.8997], ["O", 0.889, 0.067, 0.5192], ["Ga", 0.1671, 0.5969, 0.7862], ["Ga", 0.5543, 0.6963, 0.7271], ["Ga", 0.8243, 0.3995, 0.8055], ["O", 0.3864, 0.7961, 0.4491], ["O", 0.4677, 0.9689, 0.5324], ["Ga", 0.9641, 0.2834, 0.754], ["O", 0.6313, 0.338, 0.6797], ["O", 0.1646, 0.2726, 0.4931], ["O", 0.7871, 0.2532, 0.7565], ["Ga", 0.4555, 0.7031, 0.4888], ["O", 0.5644, 0.457, 0.2897], ["O", 0.6549, 0.9617, 0.5835], ["O", 0.8763, 0.9148, 0.6189], ["Ga", 0.3364, 0.6844, 0.6235], ["O", 0.6511, 0.7771, 0.2931], ["Ga", 0.038, 0.0258, 0.3985], ["O", 0.8423, 0.9198, 0.3906], ["Ga", 0.5991, 0.8222, 0.8322], ["O", 0.0437, 0.6212, 0.3609], ["O", 0.3712, 0.2123, 0.3207], ["Ga", 0.4711, 0.7316, 0.2812], ["O", 0.3515, 0.0447, 0.8681], ["O", 0.8666, 0.7205, 0.2972], ["O", 0.408, 0.5322, 0.4759], ["O", 0.5489, 0.3735, 0.4216], ["O", 0.8695, 0.6306, 0.67], ["O", 0.629, 0.6733, 0.5878], ["O", 0.3516, 0.7066, 0.5483], ["Ga", 0.057, 0.6713, 0.6692], ["Ga", 0.2941, 0.815, 0.5108], ["Ga", 0.5205, 0.118, 0.4896], ["O", 0.0817, 0.4317, 0.3058], ["O", 0.2159, 0.1039, 0.7967], ["Ga", 0.754, 0.763, 0.4357], ["Ga", 0.8213, 0.3867, 0.5258], ["O", 0.1565, 0.4788, 0.4136], ["Ga", 0.5836, 0.4147, 0.7336], ["O", 0.0084, 0.4293, 0.8018], ["O", 0.6446, 0.2548, 0.5401], ["O", 0.6237, 0.5032, 0.8896], ["Ga", 0.7065, 0.1609, 0.3869], ["Ga", 0.6872, 0.6377, 0.3112], ["O", 0.0526, 0.1916, 0.3838], ["Ga", 0.9585, 0.9655, 0.5507], ["Ga", 0.6479, 0.3516, 0.3049], ["O", 0.6008, 0.0572, 0.6751], ["O", 0.8935, 0.7881, 0.5305], ["O", 0.5006, 0.8785, 0.2421], ["O", 0.3607, 0.852, 0.6512], ["O", 0.1813, 0.2701, 0.2781], ["O", 0.3011, 0.5992, 0.7429], ["Ga", 0.2492, 0.5404, 0.3416], ["O", 0.6145, 0.9892, 0.3494], ["O", 0.8222, 0.4191, 0.262], ["O", 0.9691, 0.3709, 0.5435], ["O", 0.2498, 0.3005, 0.706], ["Ga", 0.0197, 0.3992, 0.6225], ["O", 0.5948, 0.219, 0.3591], ["Ga", 0.7362, 0.6182, 0.5479], ["Ga", 0.4947, 0.4996, 0.4232], ["O", 0.1642, 0.0723, 0.6666], ["O", 0.8656, 0.7344, 0.8354], ["Ga", 0.6929, 0.5913, 0.8265], ["Ga", 0.0054, 0.766, 0.7858], ["Ga", 0.33, 0.8739, 0.8393], ["O", 0.5124, 0.9056, 0.8657], ["O", 0.978, 0.1277, 0.7473], ["O", 0.0655, 0.9808, 0.4692], ["Ga", 0.2469, 0.455, 0.7006], ["O", 0.0706, 0.6708, 0.7455], ["Ga", 0.7596, 0.9425, 0.3269], ["O", 0.5865, 0.6597, 0.8], ["Ga", 0.9243, 0.8205, 0.6671], ["O", 0.3246, 0.5167, 0.6325], ["Ga", 0.7096, 0.2334, 0.6891], ["Ga", 0.0513, 0.5529, 0.4311], ["Ga", 0.1684, 0.0003, 0.8629], ["Ga", 0.2293, 0.1421, 0.4941], ["O", 0.1614, 0.029, 0.2476], ["O", 0.3402, 0.4338, 0.3722], ["O", 0.8402, 0.3517, 0.6398], ["Ga", 0.0208, 0.2451, 0.5328], ["O", 0.405, 0.1894, 0.5105], ["O", 0.0601, 0.3864, 0.6969], ["Ga", 0.1459, 0.1277, 0.7345], ["O", 0.3692, 0.7271, 0.3437], ["Ga", 0.221, 0.9844, 0.6074], ["Ga", 0.6825, 0.8385, 0.6246], ["O", 0.8518, 0.5414, 0.5626], ["O", 0.6337, 0.6395, 0.3836], ["O", 0.3912, 0.9716, 0.7697], ["Ga", 0.9292, 0.4508, 0.3263], ["O", 0.3666, 0.5453, 0.2797], ["Ga", 0.4879, 0.5086, 0.6221], ["Ga", 0.7421, 0.4984, 0.4252], ["Ga", 0.1974, 0.3306, 0.4219], ["O", 0.5144, 0.7554, 0.6607], ["Ga", 0.3664, 0.3781, 0.3003], ["O", 0.1375, 0.838, 0.8358], ["Ga", 0.7001, 0.9914, 0.5092], ["Ga", 0.2012, 0.2276, 0.6286], ["Ga", 0.7673, 0.471, 0.6315], ["O", 0.1439, 0.0826, 0.5662], ["Ga", 0.8505, 0.9436, 0.7537], ["O", 0.6462, 0.8204, 0.4792], ["Ga", 0.4874, 0.265, 0.5765], ["O", 0.1029, 0.9304, 0.3575], ["O", 0.1948, 0.8889, 0.5392], ["Ga", 0.8627, 0.8744, 0.8745], ["O", 0.1196, 0.702, 0.4738], ["O", 0.8667, 0.2772, 0.3558], ["Ga", 0.9743, 0.7405, 0.3541], ["O", 0.4106, 0.0971, 0.6145], ["O", 0.5911, 0.189, 0.2561], ["O", 0.2662, 0.6959, 0.8419], ["O", 0.0685, 0.2653, 0.6059], ["O", 0.1309, 0.5905, 0.6292], ["Ga", 0.5219, 0.0156, 0.2838], ["O", 0.78, 0.3672, 0.8751], ["O", 0.6834, 0.1112, 0.4607], ["Ga", 0.2475, 0.0297, 0.3093], ["O", 0.9804, 0.8859, 0.7405], ["O", 0.6852, 0.5877, 0.4763], ["O", 0.7503, 0.5053, 0.776], ["O", 0.7434, 0.8189, 0.7026], ["O", 0.2674, 0.1896, 0.4204], ["Ga", 0.467, 0.9119, 0.7169], ["O", 0.36, 0.9579, 0.3209], ["Ga", 0.0371, 0.8036, 0.4879], ["O", 0.0278, 0.9957, 0.8961], ["O", 0.8826, 0.0808, 0.2879], ["Ga", 0.5039, 0.9942, 0.6068], ["O", 0.8641, 0.4481, 0.4544], ["O", 0.0877, 0.8326, 0.6428], ["O", 0.4194, 0.0427, 0.4251], ["O", 0.5472, 0.8441, 0.7614], ["Ga", 0.4297, 0.2016, 0.3928], ["Ga", 0.3909, 0.1244, 0.7974], ["O", 0.3704, 0.3265, 0.6008], ["H", 0.1647, 0.1836, 0.2629], ["H", 0.0681, 0.958, 0.2486], ["H", 0.8472, 0.5052, 0.2452], ["H", 0.654, 0.2095, 0.2265], ["H", 0.5414, 0.9404, 0.9019], ["H", 0.5319, 0.4323, 0.8841], ["H", 0.6425, 0.702, 0.9176], ["H", 0.7161, 0.3957, 0.8855]]}, "definitions": "The barrier for holes is the channel's valence edge less the insulator's, and that for electrons is the insulator's conduction edge less the channel's. By our own rule, the glass's valence edge passes over one filled level for every 20 anions, which in oxides usually puts it 0.2 to 0.7 eV under the highest, and with nitrogen can put it further. Its conduction edge passes over up to as many empty levels that are spread over fewer than ten atoms.", "run_times": ["r²SCAN and HSE06 on the channel in our DFT code, 2 runs (3 to 12 atoms): 10 to 58 s each on 16 vCPUs (AMD EPYC).", "melt, quench and vibrations of the glass with PET-MAD, 6 runs (125 atoms): 2,142 to 2,286 s each on 4 vCPUs (AMD EPYC).", "r²SCAN relaxation of the glass in our DFT code, 6 runs (125 atoms): 135 to 645 s each on 16 vCPUs (AMD EPYC, Intel Xeon).", "levels of the glass in our DFT code, once with HSE06 and twice with dielectric-dependent PBE0, 6 runs (125 atoms): 434 to 827 s each on 16 vCPUs (AMD EPYC).", "melt and quench of the film with PET-MAD, 16 runs (157 atoms): 2,646 to 3,785 s each on 4 vCPUs (AMD EPYC).", "relaxation of the sheet on the film with PET-MAD and D3, 16 runs (193 atoms): 427 to 853 s each on 4 vCPUs (AMD EPYC, Intel Xeon).", "r²SCAN+rVV10 relaxation of the stack in our DFT code, 15 runs (193 atoms): 81 to 171 s each on 16 vCPUs (AMD EPYC, Intel Xeon).", "r²SCAN+rVV10 relaxation of the stack in our DFT code, with no result as it stopped with an error, 2 runs: 254 to 719 s each on 16 vCPUs (AMD EPYC, Intel Xeon)."]}